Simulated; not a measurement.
{"formula": "PdAsSe", "space_group": "P2_13", "property": "orbital make-up of the electronic states", "method": {"name": "r²SCAN, with Löwdin's projections of the states", "program": "our DFT code", "known_error": "In our tests on 61 crystals, our DFT code and VASP agreed within 0.05 eV on a centre and 1 point on a share nine times in ten, but another choice of orbitals often changes a share by 10 to 60% of itself, and typically moves a centre by 0.1 eV, or by 0.3 for an early metal's d and 0.7 for a metal's p."}, "notes": ["Our DFT code projects the states on free atoms' orbitals, made orthogonal by Löwdin's method, and our own script averages over energy, so counts and shares are approximate.", "A shell's centre is the mean energy of the middle 80% of its filled states, over all its element's atoms, and its marks are the means around their 10% and 90% points. Its count includes its share of the bonds, so a formally empty shell has one too.", "Energies are from the Fermi level, and states are counted down to −12 eV, or −17 for As 4s, As 4p and Se 4p. A shell may have gaps between its marks, so its centre is a mean and needn't be a level. Weight in a distant band can pull a mark far out, and the centre too.", "Densities of states are of both spins, and are converged to about 5%, except beside narrow peaks and in dips. Those at the Fermi level are averaged over about 0.1 eV, so beside a steep edge they take in its tail.", "The rest of the states lies in shells that aren't named, such as most elements' outer s, or in no orbital, as between the atoms. Most metals' empty p shells aren't projected on, so their neighbours' counts and shares take in part of that weight.", "These states are calculated without spin–orbit coupling, which would split Se 4p."], "caution": "The crystal's structure or ground state is in some doubt; see the notes after the results.", "values": {"filled_shells": {"Pd 4d": {"electrons_per_atom": 9.0, "centre_eV": -3.76, "lower_mark_eV": -5.6, "upper_mark_eV": -2.2}, "As 4s": {"electrons_per_atom": 1.8, "centre_eV": -11.06, "lower_mark_eV": -14.0, "upper_mark_eV": -4.7}, "As 4p": {"electrons_per_atom": 3.2, "centre_eV": -3.97, "lower_mark_eV": -7.3, "upper_mark_eV": -1.4}, "Se 4p": {"electrons_per_atom": 4.3, "centre_eV": -3.99, "lower_mark_eV": -6.8, "upper_mark_eV": -1.3}}, "states_at_the_fermi_level_per_eV_per_atom": 0.52, "mean_states_per_eV_per_atom_in_ranges_from_the_fermi_level": {"−1.5 to 0 eV": 0.31, "−0.3 to 0 eV": 0.52, "0 to 0.3 eV": 0.33, "0 to 1.5 eV": 0.44}, "shares_at_the_fermi_level_percent": {"Se 4p": 35, "Pd 4d": 35, "As 4p": 17, "As 4s": 7, "the rest": 5}, "states_at_the_fermi_level_per_eV_per_atom_of_its_element": {"Pd 4d": 0.55, "As 4s": 0.11, "As 4p": 0.27, "Se 4p": 0.55}}, "structure": {"cell": {"a": 6.142}, "sites": [["Pd", "4a", 0.2422, 0.2422, 0.2422], ["As", "4a", 0.6348, 0.6348, 0.6348], ["Se", "4a", 0.8628, 0.8628, 0.8628]], "relaxed_in": "r²SCAN", "starting_structure": "a measured one from the Crystallography Open Database"}, "ground_state": {"method": "r²SCAN", "program": "our DFT code", "energy_above_hull_meV_per_atom": 0, "magnetic_order": "none"}, "notes_on_the_results": {"notes": ["Within 1.5 eV of the Fermi level the density of states, per eV and atom and averaged over about 0.1 eV, is highest (0.78) at +1.25 eV. Within 1.5 eV of the Fermi level it is lowest (0.012) at −0.95 eV.", "The remaining notes are on the crystal's structure and ground state.", "Learned potentials relaxed some other structures of this formula and put them higher, and DFT didn't calculate them, so one may still be lower."]}, "run_times": {"this_property": ["Our DFT code, r²SCAN single point with density of states (12 atoms, 6×6×6 k-mesh, 11×11×11 k-mesh for the density of states): 23 s on 16 vCPUs (AMD EPYC)."]}}